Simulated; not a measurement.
{"formula": "Sc6FeCo5", "space_group": "Immm", "property": "magnetic moments under pressure", "method": {"name": "r²SCAN, from cells of slightly less and more volume with the shape and atoms relaxed, at 0 K", "program": "dft", "known_error": "In our tests of r²SCAN on three strongly magnetic metals, the net moment's fall with pressure was within 12% of the measured one in two of them, but three times too small in YFe₂, and in 29 crystals whose d ln m/d ln V was 1 or more, another meta-GGA found no magnetic order in half, and typically differed by a factor of two in the rest."}, "notes": ["The remaining notes are on the crystal's structure and ground state.", "r²SCAN puts the magnetic metals Cr, Fe and Co too low in energy beside many of their compounds, so one that has been made can seem unstable, most of all where that element is among its competing phases.", "r²SCAN can give a metal moments that are too large, or that the real one lacks, and can choose the wrong order."], "caution": "The crystal's structure or ground state is in some doubt; see the notes after the results.", "structure": {"cell": {"a": 4.418, "b": 6.415, "c": 13.259}, "sites": [["Sc", "4g", 0, 0.256, 0], ["Sc", "8l", 0, 0.2469, 0.3325], ["Fe", "2b", 0, 0.5, 0.5], ["Co", "2c", 0.5, 0.5, 0], ["Co", "4i", 0, 0, 0.1643], ["Co", "4j", 0.5, 0, 0.3325]], "relaxed_in": "r²SCAN", "starting_structure": "a calculated one from the Alexandria database"}, "values": {"log_moment_slope_with_log_volume": 1.65, "hydrostatic_bulk_modulus_GPa": 97.4}, "ground_state": {"method": "r²SCAN", "program": "dft", "energy_above_hull_meV_per_atom": 48, "magnetic_order": "antiferromagnetic"}, "notes_on_the_results": {"notes": ["With 2% less and more volume (steps of 0.02 in ln V), and the shape and atoms relaxed, in the same magnetic order, the pressure changes by +2.03 and −1.86 GPa, which is a bulk modulus of 97.4 GPa. Each 1% of volume changes a by 0.33%, b by 0.34% and c by 0.33%.", "The integral of the spin density's size, which is 0.92 μB per atom, changes by −3.34% when squeezed and by +3.26% when stretched, so d ln m/d ln V is 1.65.", "The remaining notes are on the crystal's structure and ground state.", "In its magnetic order, a distortion strains the crystal by up to 1.2%, which is averaged out in the structure that is given."]}, "run_times": {"this_property": ["r²SCAN relaxation in a fixed cell, 7 runs (24 atoms, 240 k-points, spin-polarised): from 74 s (2 steps) to 3.8 min (3 steps) on 16 vCPUs, summing to 15 min."]}}